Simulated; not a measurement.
{"formula": "MnMoO4", "space_group": "P2/c", "property": "the electronic and static permittivities, Born charges and optical vibrations at Γ", "method": {"name": "the dielectric response, starting from the crystal as relaxed in r²SCAN+rVV10", "program": "our DFT code", "run_in": "r²SCAN+rVV10, with HSE06's ε∞", "as_run": ["Our DFT code calculated the vibrations at Γ and the Born charges in r²SCAN+rVV10, from the forces and the Berry phases with atoms moved, for the relaxed crystal, in its magnetic order. Perturbation theory here doesn't take that functional with spin, so the electronic permittivity is HSE06's, on the same structure. In our tests HSE06's electronic permittivity was 5% below the measured one in MnO, and 7 to 25% below PBEsol+U's in four oxides."], "by_quantity": ["birefringence: HSE06, on the structure from r²SCAN+rVV10, of the electrons alone, at long wavelengths; in size", "electronic permittivity: HSE06, on the structure from r²SCAN+rVV10", "refractive index: HSE06, on the structure from r²SCAN+rVV10, of the electrons alone, at long wavelengths"], "in_general": "Perturbation theory gives the electronic permittivity and, except in most magnets, the Born charges. Where it can't take the ground state's functional, another stands in. Harmonic vibrations give the ions' part. Against measurements, r²SCAN's electronic permittivity was typically 5% off (HSE06's 2%), at worst 31% high or 66% low, and the top frequency 3%. Across 120 crystals, r²SCAN's static permittivity was typically 4% off below 20, and 21% above. Our DFT code gives the electrons' response and force constants. A repeat uses VASP. Our own scripts take slopes where runs give only forces or Berry phases, impose symmetry and sum rules, find the modes, and apply Gonze and Lee's formulas.", "caveats": ["This is the dense wolframite form. The usual form is in C2/m, and is calculated apart."]}, "notes": ["Our DFT code calculated the vibrations at Γ and the Born charges in r²SCAN+rVV10, from the forces and the Berry phases with atoms moved, for the relaxed crystal, in its magnetic order. Perturbation theory here doesn't take that functional with spin, so the electronic permittivity is HSE06's, on the same structure. In our tests HSE06's electronic permittivity was 5% below the measured one in MnO, and 7 to 25% below PBEsol+U's in four oxides."], "values": {"electronic_permittivity": "6.44 (in HSE06, on the structure from r²SCAN+rVV10)", "static_permittivity": 17.5, "refractive_index": "2.538 (in HSE06, on the structure from r²SCAN+rVV10)", "birefringence": "0.291 (in HSE06, on the structure from r²SCAN+rVV10)", "lowest_optical_vibration_at_Γ_in_cm⁻¹": "115 (in r²SCAN+rVV10)", "highest_vibration_at_Γ_without_the_longitudinal_shift_in_cm⁻¹": "781 (in r²SCAN+rVV10)", "highest_vibration_at_Γ_with_the_longitudinal_shift_in_cm⁻¹": 844}, "structure": {"cell": {"a": 4.715, "b": 5.691, "c": 4.932, "beta": 90.54}, "sites": [["Mn", "2e", 0, 0.1815, 0.25], ["Mo", "2f", 0.5, 0.686, 0.25], ["O", "4g", 0.2434, 0.1209, 0.5981], ["O", "4g", 0.2822, 0.3946, 0.0576]], "relaxed_in": "r²SCAN+rVV10", "starting_structure": "a calculated one from the Materials Project"}, "notes_on_the_results": {"notes": ["Electronic permittivity ε∞, with the ions held: 5.63 along b, and from 6.60 to 7.09 in the plane of a and c, with a mean of 6.44. Well below the gap and above the vibrations, the mean gives a refractive index of 2.538, and the birefringence is 0.291.", "Born charges in e, as means over directions: Mn +2.59 (principal values +2.29, +2.38 and +3.11), Mo +6.47 (principal values +5.66, +5.72 and +8.03), O1 −2.01 (principal values −3.75, −1.30 and −0.96), O2 −2.53 (principal values −4.23, −2.38 and −0.96).", "Static permittivity, with the ions free and the cell held: 12.8 along b, and from 16.4 to 23.3 in the plane of a and c, with a mean of 17.5. Of the 11.1 that the ions add to the mean, 1.75 comes from the vibration at 541 cm⁻¹ (kinetic energy 82% O and 18% Mo), 1.75 from that at 276 cm⁻¹ (73% O, 17% Mo and 11% Mn) and 1.68 from that at 248 cm⁻¹ (63% O and 31% Mo). The lowest vibration that adds 0.1 or more is at 161 cm⁻¹ (61% O and 34% Mn), and adds 1.01. The polar vibrations' mean frequency, weighted by what each adds and taken over inverse squares, is 270 cm⁻¹.", "Optical vibrations at Γ, without the longitudinal shift, run from 115 to 781 cm⁻¹, and number 33. The lowest one's kinetic energy is 67% Mo, 20% Mn and 13% O, and the highest one's 90% O. With the field that a long polar wave brings, the highest frequency in any direction is 844 cm⁻¹, and that vibration's kinetic energy is 79% O and 21% Mo.", "For comparison, the crystal was relaxed again and calculated wholly in PBEsol, with a U of 3.9 eV on Mn and 4.38 eV on Mo, without dispersion forces. Its volume there is 3.7% larger. That gives a mean electronic permittivity of 6.31 and a static one of 18.2, with the lowest vibration at 97 cm⁻¹."]}, "run_times": {"this_calculation": ["Our DFT code, r²SCAN+rVV10 finite-difference Γ-point phonons with their ground state (24 atoms, 96 k-points, spin-polarised): 47 min on 16 vCPUs (Intel Xeon).", "Our DFT code, r²SCAN+rVV10 single point with Berry-phase polarisation, 19 runs (24 atoms, 224 k-points, spin-polarised): 2.0 to 6.0 min each on 16 vCPUs, summing to 77 min.", "Our DFT code, HSE06 single point (24 atoms, 36 k-points, spin-polarised): 57 s on 16 vCPUs (AMD EPYC).", "Our DFT code, HSE06 DFPT permittivity and Born charges with their ground state (24 atoms, 36 k-points, spin-polarised): 28 min on 32 vCPUs (AMD EPYC).", "Our DFT code, PBEsol+U single point (24 atoms, 36 k-points, spin-polarised): 17 s on 4 vCPUs (Intel Xeon).", "Our DFT code, PBEsol+U single point (24 atoms, 144 k-points, spin-polarised): 12 s on 16 vCPUs (AMD EPYC).", "Our DFT code, PBEsol+U relaxation (24 atoms, 36 k-points, spin-polarised, 8 steps): 13 s on 16 vCPUs (AMD EPYC).", "Our DFT code, PBEsol+U single point with band energies, 3 runs (24 atoms, 144 k-points, spin-polarised): from 17 s (bands at 20 k-points) to 24 s (bands at 94 k-points) on 16 vCPUs (AMD EPYC), summing to 62 s.", "Our DFT code, PBEsol+U DFPT Γ-point phonons, permittivity and Born charges with their ground state (24 atoms, 75 k-points, 144-point k-mesh for the field's response in a reduced basis, spin-polarised): 27 min on 16 vCPUs (AMD EPYC).", "Together these used 56 vCPU-hours."]}}